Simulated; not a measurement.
{"formula": "La2YCoSn", "space_group": "P4/mmm", "property": "Bader charges", "method": {"name": "r²SCAN, with Bader's analysis of the density", "program": "our DFT code", "known_error": "In our tests on over 100 crystals, our DFT code's and VASP's mean charges of an element differed by 0.01 e in the median, and by about 0.3 e at most, in perchlorates, where our DFT code's match a calculation with all the electrons."}, "notes": ["A Bader charge is not an oxidation state: in a salt it's usually smaller, and in an alloy it also counts how the atoms share the space.", "Our own script averages the atoms' charges, and gives any maximum of the density on a bond between two like atoms of a non-metal or metalloid to those atoms.", "Electrons between the atoms, as in an electride, count as an atom's unless the density has a maximum there.", "The values leave out spin–orbit coupling.", "The remaining notes are on the crystal's structure and ground state.", "r²SCAN puts the magnetic metals Cr, Fe and Co too low in energy beside many of their compounds, so one that has been made can seem unstable, most of all where that element is among its competing phases."], "structure": {"cell": {"a": 5.077, "c": 5.486}, "sites": [["La", "2e", 0, 0.5, 0.5], ["Y", "1a", 0, 0, 0], ["Co", "1b", 0, 0, 0.5], ["Sn", "1c", 0.5, 0.5, 0]], "relaxed_in": "r²SCAN", "starting_structure": "a calculated one from the Alexandria database"}, "values": {"mean_charges_e": {"La": 1.01, "Y": 1.54, "Co": -1.53, "Sn": -2.03}, "mean_basin_volumes_Å3": {"La": 25.5, "Y": 19.0, "Co": 21.1, "Sn": 50.4}}, "ground_state": {"method": "r²SCAN", "program": "our DFT code", "energy_above_hull_meV_per_atom": 58, "magnetic_order": "none"}, "run_times": {"this_property": ["Our DFT code, r²SCAN single point with Bader charges (5 atoms, 588 k-points): 19 s on 4 vCPUs (AMD EPYC)."]}}